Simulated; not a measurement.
{"formula": "Na2Al2Si3O10", "space_group": "C2", "property": "refractive index and optical absorption", "method": {"name": "r²SCAN by independent particles, moved to HSE06's gap, without excitons, local fields, phonons or spin–orbit coupling", "program": "dft", "known_error": "In our tests on 54 crystals with direct gaps over 1.2 eV, it missed the refractive index measured below the gap by 3% on average, while Abbe numbers were about a quarter too high, and absorption near the edge was often only half the measured."}, "notes": ["The onsets share the error of HSE06's gap. In our tests on 19 crystals other than halides to which it gave over 6 eV, HSE06 missed the measured gap, mostly an edge of absorption, by 0.65 eV on average, and was usually too narrow.", "The remaining notes are on the crystal's structure and ground state.", "The gap in r²SCAN is typically 20 to 30% too narrow, by our tests."], "caution": "The crystal's structure or ground state is in some doubt; see the notes after the results.", "structure": {"cell": {"a": 15.98, "b": 6.397, "c": 11.483, "beta": 133.7}, "sites": [["Na", "4c", 0.1178, 0, 0.3588], ["Na", "4c", 0.2486, 0.2854, 0.8609], ["Al", "4c", 0.0987, 0.5161, 0.2221], ["Al", "4c", 0.1312, 0.763, 0.7177], ["Si", "2a", 0, 0.9003, 0], ["Si", "2b", 0, 0.1468, 0.5], ["Si", "4c", 0.0943, 0.5193, 0.4637], ["Si", "4c", 0.1264, 0.2734, 0.0223], ["O", "4c", -0.0058, 0.7119, 0.6455], ["O", "4c", 0.0313, 0.2878, 0.4148], ["O", "4c", 0.0449, 0.4479, 0.8873], ["O", "4c", 0.0603, 1.0421, 0.9553], ["O", "4c", 0.1008, 0.7662, 0.1597], ["O", "4c", 0.1146, 1.0166, 0.645], ["O", "4c", 0.1537, 0.3272, 0.1829], ["O", "4c", 0.1585, 0.5529, 0.6486], ["O", "4c", 0.1777, 0.5093, 0.4298], ["O", "4c", 0.249, 0.2538, 0.0709]], "relaxed_in": "r²SCAN", "starting_structure": "a calculated one from the Materials Project"}, "values": {"refractive_index_at_long_wavelengths": 1.54, "electronic_permittivity": 2.36, "refractive_index_at_589_nm": 1.55, "birefringence_at_long_wavelengths": 0.005, "birefringence_at_589_nm": 0.005, "abbe_number": 76, "onset_of_direct_absorption_at_1_per_μm_eV": 6.81, "onset_above_band_gap_eV": 0.38, "onset_of_direct_absorption_at_10_per_μm_eV": 8.17, "direct_absorption_at_589_nm_per_μm": 0, "efficiency_of_an_ideal_solar_cell_0.5_μm_thick_by_direct_absorption_percent": 0.0}, "ground_state": {"method": "r²SCAN", "program": "dft", "energy_above_hull_meV_per_atom": 45, "magnetic_order": "none"}, "notes_on_the_results": {"notes": ["Every transition is moved up by 1.09 eV, which makes the least direct gap 6.43 eV, as in HSE06. That is also its band gap.", "The transition across r²SCAN's least direct gap, at Γ, is weak: its Kane energy 2|p|²/m is 0.06 eV, as a mean over polarisations. The first transition at that point whose mean Kane energy is 1 eV or more lies 1.26 eV higher.", "Direct absorption that is under 1 per μm, but can still matter in a thick piece, begins at the least direct gap of 6.43 eV.", "Some polarisation reaches 1 per μm at 6.75 eV, and at 7.51 eV all of them do, a spread of 0.77 eV. The first polarisation lies at 55° from c and the last along b, 90° apart.", "Up to 13 eV, the mean ε₂, smoothed, has a peak of 2.7 at 12.1 eV.", "The remaining notes are on the crystal's structure and ground state.", "Learned potentials relaxed some other structures of this formula and put them higher, and DFT didn't calculate them, so one may still be lower."]}, "run_times": {"this_property": ["HSE06 single point with band energies (34 atoms, 18 k-points, bands at 4 k-points): 53 s on 16 vCPUs (AMD EPYC).", "r²SCAN single point with independent-particle optics, 2 runs (34 atoms, 45 k-points): 18 s (1 k-point for the optics, 61 empty bands) and 6.1 min (95 empty bands) on 16 vCPUs (AMD EPYC).", "Together these used 1.9 vCPU-hours."]}}